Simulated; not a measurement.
{"material": "amorphous Si₈₄B₁₆ oxynitride with 83% N", "nominal_atomic_percent": {"B": 6.79, "N": 47.78, "O": 9.79, "Si": 35.64}, "how_its_cells_were_made": "The learned potential PET-MAD-S 1.6 cooled 6 melts of about 99 atoms (starting temperature 3800 to 4300 K) at 110 to 120 K/ps, with its pressure corrected to DFT's, to 45% of their starting temperature, and then to 300 K in a few ps. VASP, in r²SCAN+rVV10 without spin, then relaxed each glass's atoms and volume at 0 K. Springs kept the hot anions from pairing. So fast a quench leaves more disorder than a real glass has, and the composition may really crystallise or unmix.", "caution": "Some of these results are doubtful; see the notes after them.", "cell": "Number 2 of 6. One cell's values scatter about the glass's.", "atoms_in_the_cell": {"B": 7, "N": 49, "O": 9, "Si": 36}, "structure": {"method": "A learned potential's quench, last relaxed in r²SCAN+rVV10 by our DFT code.", "cubic_cell_side_angstrom": 10.398, "positions_angstrom": {"B": [[3.15, 1.73, 10.27], [2.2, 2.23, 6.43], [3.35, 3.23, 4.52], [7.13, 1.73, 6.63], [9.5, 5.12, 3.92], [4.78, 1.68, 5.37], [5.51, 0.59, 1.25]], "N": [[2.43, 0.8, 6.44], [3.18, 5.72, 7.78], [7.34, 7.89, 5.51], [7.56, 6.54, 7.94], [7.89, 6.98, 10.29], [5.04, 0.44, 2.42], [4.49, 10.3, 8.3], [5.82, 4.26, 1.34], [6.05, 0.71, 10.39], [2.42, 7.1, 10.04], [9.46, 3.19, 7.4], [4.56, 6.2, 3.12], [4.39, 8.52, 3.69], [5.01, 0.43, 5.16], [8.54, 2.96, 1.54], [3.0, 4.48, 0.57], [2.09, 8.76, 7.82], [0.25, 9.56, 5.75], [2.41, 0.91, 9.36], [0.23, 0.65, 8.04], [2.13, 7.34, 2.41], [2.5, 0.12, 3.65], [8.6, 9.85, 3.77], [4.52, 3.04, 5.46], [0.14, 1.27, 4.6], [2.11, 2.84, 5.05], [8.26, 0.79, 6.48], [0.84, 5.19, 8.83], [0.88, 3.37, 2.56], [7.0, 7.81, 2.58], [9.68, 3.8, 4.58], [8.71, 5.11, 2.68], [6.34, 4.16, 3.73], [5.58, 5.08, 9.19], [5.74, 5.47, 6.28], [9.73, 8.0, 2.03], [7.21, 2.97, 5.93], [0.07, 2.85, 9.88], [8.31, 1.36, 9.33], [8.29, 9.61, 0.91], [4.3, 2.52, 9.73], [4.7, 7.56, 8.11], [2.63, 1.79, 1.23], [0.43, 5.56, 1.13], [7.08, 9.2, 8.81], [1.94, 2.95, 7.65], [0.13, 6.16, 3.98], [8.38, 4.3, 9.59], [3.57, 3.67, 3.18]], "O": [[1.22, 4.96, 6.12], [4.61, 7.9, 1.06], [8.36, 5.36, 5.75], [0.35, 0.26, 1.95], [9.62, 8.51, 8.4], [2.47, 7.0, 5.08], [6.22, 1.71, 7.69], [0.32, 7.18, 6.64], [2.57, 9.55, 1.02]], "Si": [[8.2, 7.86, 8.78], [9.34, 0.2, 5.2], [7.36, 4.04, 2.33], [4.9, 5.83, 7.75], [2.76, 10.36, 7.95], [2.95, 7.37, 8.41], [1.7, 5.54, 10.35], [0.49, 6.8, 2.39], [7.62, 8.48, 4.05], [4.71, 4.11, 10.37], [7.23, 6.42, 6.27], [1.1, 1.85, 8.83], [2.47, 3.38, 1.87], [1.87, 4.65, 7.56], [2.0, 0.34, 1.98], [8.18, 7.86, 1.28], [8.74, 3.76, 5.97], [2.94, 7.99, 1.01], [7.56, 0.0, 10.01], [4.95, 4.6, 2.81], [4.26, 10.22, 3.77], [1.47, 0.25, 5.08], [0.42, 8.72, 7.24], [1.0, 6.39, 5.43], [5.27, 1.33, 8.95], [9.47, 9.72, 2.19], [5.31, 7.64, 2.54], [0.6, 2.84, 4.18], [9.94, 4.17, 1.77], [7.27, 5.57, 9.38], [8.75, 2.69, 10.29], [9.2, 1.41, 7.81], [5.5, 8.98, 8.32], [9.91, 4.13, 8.8], [3.27, 7.21, 3.71], [5.97, 3.99, 5.39]]}}, "density": {"method": "The volume that VASP's r²SCAN+rVV10 gave after the learned potential's quench.", "known_error": "It was 4% from the measured density (root mean square) in 45 oxide glasses and dense films.", "g_per_cm3": 2.83}, "thermal_conductivity": {"method": "Calculated by the harmonic theory of Allen and Feldman, in r²SCAN+rVV10 without spin, by our plane-wave PAW DFT code. That relaxed the cell's atoms again at its volume, to 0.003 eV/Å, and found its force constants by perturbation theory, at 500 eV and Γ. They were interpolated to 4×4×4 wavevectors, with the long-ranged forces of the Born charges. A mode's diffusivity sums its couplings to the others by the heat flux, and we gave that sum's delta function a Gaussian's standard deviation of 1.9 meV, which is four spacings of the lower half of the modes. The modes have Bose–Einstein statistics, and the structure is frozen at every temperature. Anharmonicity, the long free paths of sound waves, any electrons' heat and a film's interfaces are left out.", "known_error": "It usually reads low, and it failed its check on films. For about 55 bulk oxide glasses at room temperature, it gave a median 0.8 of the measured value, and 0.65 to 1.1 for eight in ten. About a quarter of those were measured as diffusivities, which we multiplied by our own heat capacities. For 19 oxide and nitride films the median was 0.8 too, but that range was 0.5 to 1.6, and it predicted the changes between one laboratory's films no better than assuming none. In–Zn and In–Ga–Zn oxides read 0.45 to 0.75, and no oxide of Hf or Zr could be checked. Other temperatures are nearly unchecked, and the cold values can be much lower still, as Si₃N₄'s was at 100 K.", "cautions": ["Some of these results are doubtful; see the notes after them."], "at_300_k_w_per_m_k": 1.3, "along_x_y_and_z_at_300_k_w_per_m_k": [1.43, 1.22, 1.24], "by_temperature_w_per_m_k": {"100 K": 0.457, "150 K": 0.754, "200 K": 0.987, "250 K": 1.16, "300 K": 1.3, "400 K": 1.48, "500 K": 1.59, "600 K": 1.66}, "notes_on_the_results": {"cautions": ["In this cell, halving or doubling the Gaussian changes the value at 100 K by 14%."]}}, "dielectric_response": {"method": "Perturbation theory in r²SCAN+rVV10 by our DFT code, on a shifted 2×2×2 mesh, with the ions' part from the harmonic modes at Γ. One soft mode can dominate that part in a cell.", "known_error": "These weren't themselves checked against measurements. In 356 oxide cells both constants were a median 2% above those of a method in VASP, whose static constant erred by about 25% against measured oxides. That one was 1.6 to 1.8 times too high for five of nine films with much La or Zr, and only 0.4 to 0.6 of the four highest measured constants, those of Nb₂O₅, SrTa₂O₆, LaLuO₃ and a bismuth borate.", "electronic_dielectric_constant": 3.76, "static_dielectric_constant": 7.35, "mean_born_charges_e": {"B": 2.0, "N": -2.35, "O": -2.0, "Si": 3.31}}, "notes_on_the_results": {"caution": ["In this cell, as last relaxed in r²SCAN+rVV10 by our DFT code, boron has only two neighbours within 2 Å at 2 of 7 sites. The learned potential's fast quench often leaves such atoms, which a real glass needn't have. In r²SCAN+rVV10, cells with them typically have a harmonic mode at 1,800 to 2,100 cm⁻¹, which cells without them lack."]}, "run_times": ["r²SCAN+rVV10 relaxation, perturbation theory with a field and Allen–Feldman sums in our DFT code (101 atoms): 309 s on 16 vCPUs (AMD EPYC)."]}